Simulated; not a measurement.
{"formula": "Ba2Pd3Ga", "space_group": "Cmcm", "property": "Bader charges", "method": {"name": "r²SCAN, with Bader's analysis of the density", "program": "our DFT code", "known_error": "In our tests on over 100 crystals, our DFT code's and VASP's mean charges of an element differed by 0.01 e in the median, and by about 0.3 e at most, in perchlorates, where our DFT code's match a calculation with all the electrons."}, "notes": ["Sites are numbered by element in the order of the structure's list, and are given only where an element's atoms differ by 0.05 e or more.", "A Bader charge is not an oxidation state: in a salt it's usually smaller, and in an alloy it also counts how the atoms share the space.", "Our own script averages the atoms' charges, and gives any maximum of the density on a bond between two like atoms of a non-metal or metalloid to those atoms.", "Electrons between the atoms, as in an electride, count as an atom's unless the density has a maximum there."], "values": {"mean_charges_e": {"Ba": 1.19, "Pd": -0.92, "Ga": 0.37}, "charges_of_unlike_sites_e": {"Pd1": -1.02, "Pd2": -0.86}, "mean_basin_volumes_Å3": {"Ba": 28.6, "Pd": 27.7, "Ga": 17.4}}, "structure": {"cell": {"a": 13.146, "b": 8.936, "c": 5.368}, "sites": [["Ba", "8g", 0.1496, 0.1832, 0.25], ["Pd", "4c", 0, 0.913, 0.25], ["Pd", "8e", 0.365, 0, 0], ["Ga", "4c", 0, 0.6354, 0.25]], "relaxed_in": "r²SCAN", "starting_structure": "a calculated one from the Alexandria database"}, "ground_state": {"method": "r²SCAN", "program": "our DFT code", "energy_above_hull_meV_per_atom": 83, "magnetic_order": "none"}, "run_times": {"this_property": ["Our DFT code, r²SCAN single point with Bader charges (12 atoms, 288 k-points): 13 s on 16 vCPUs (AMD EPYC)."]}}